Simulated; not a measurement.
{"formula": "Bi2MnInO6", "space_group": "P1", "property": "orbital make-up of the electronic states", "method": {"name": "r²SCAN+U (U = 1.7 eV on Mn), with Löwdin's projections of the states", "program": "our DFT code", "known_error": "In our tests on eleven compounds of Cr to Ni, VASP's U, which acts on other orbitals than our DFT code's, gave the d states 1 to 9 points more of the valence edge, in one made the lowest empty state another band's, and moved the d states' centre up by up to 0.4 eV and the anion's p down by up to 0.6 in the five where those were compared, while another choice of orbitals often changes a share by 10 to 60% of itself."}, "notes": ["Our DFT code projects the states on free atoms' orbitals, made orthogonal by Löwdin's method, and our own script averages over energy, so counts and shares are approximate.", "A shell's centre is the mean energy of the middle 80% of its filled states, over all its element's atoms, and its marks are the means around their 10% and 90% points. Its count includes its share of the bonds, so a formally empty shell has one too.", "What a shell has below the lowest energy that is counted, as in the 2s bands of N, O and F, is left out, so its count can be short.", "Energies are from the valence-band top, and states are counted down to −12 eV, or −17 for Bi 6s and In 5s. A shell may have gaps between its marks, so its centre is a mean and needn't be a level. Weight in a distant band can pull a mark far out, and the centre too.", "The U lowers the filled states of the shell that it acts on and raises the empty ones, so these figures depend on its size.", "The shares of the highest filled and the lowest empty state are means over any states that are degenerate with them. Those within 0.3 eV can differ, since a flatter band nearby can outweigh that state.", "The rest of the states lies in shells that aren't named, such as most elements' outer s, or in no orbital, as between the atoms. Most metals' empty p shells aren't projected on, so their neighbours' counts and shares take in part of that weight.", "These states are calculated without spin–orbit coupling, which would split Bi 6p and In 5p.", "The remaining notes are on the crystal's structure and ground state.", "In our tests on oxides, the gap in r²SCAN with a U missed measured ones by 0.5 eV on average, and was about as often too wide as too narrow.", "r²SCAN+U can choose the wrong magnetic order, or give one to a crystal that really has none."], "caution": "The crystal's structure or ground state is in some doubt; see the notes after the results.", "values": {"filled_shells": {"Bi 6s": {"electrons_per_atom": 1.7, "centre_eV": -8.79, "lower_mark_eV": -10.2, "upper_mark_eV": -1.4}, "Bi 6p": {"electrons_per_atom": 1.4, "centre_eV": -3.9, "lower_mark_eV": -5.5, "upper_mark_eV": -1.8}, "Mn 3d": {"electrons_per_atom": 4.9, "centre_eV": -3.59, "lower_mark_eV": -5.6, "upper_mark_eV": -1.0}, "In 5s": {"electrons_per_atom": 0.5, "centre_eV": -5.86, "lower_mark_eV": -6.6, "upper_mark_eV": -2.9}, "In 5p": {"electrons_per_atom": 0.7, "centre_eV": -4.33, "lower_mark_eV": -7.4, "upper_mark_eV": -2.0}, "O 2p": {"electrons_per_atom": 5.0, "centre_eV": -3.02, "lower_mark_eV": -5.6, "upper_mark_eV": -1.1}}, "shares_within_0.3_eV_of_the_valence_band_top_percent": {"O 2p": 62, "Mn 3d": 29, "Bi 6s": 3, "Bi 6p": 1, "In 5p": 1, "the rest": 4}, "shares_within_0.3_eV_of_the_conduction_band_bottom_percent": {"Mn 3d": 48, "O 2p": 32, "Bi 6p": 6, "In 5s": 4, "In 5p": 1, "the rest": 9}, "shares_of_the_highest_filled_state_percent": {"O 2p": 63, "Mn 3d": 33, "the rest": 4}, "shares_of_the_lowest_empty_state_percent": {"Mn 3d": 47, "O 2p": 30, "Bi 6p": 6, "In 5s": 6, "the rest": 10}, "other_spins_edge_below_the_valence_band_top_eV": 0.62, "other_spins_edge_above_the_conduction_band_bottom_eV": 1.18, "top_and_bottom_have_opposite_spins": false}, "structure": {"cell": {"a": 5.511, "b": 5.68, "c": 5.847, "alpha": 118.57, "beta": 117.42, "gamma": 90.43}, "sites": [["Bi", "1a", 0, 0, 0], ["Bi", "1a", 0.4708, 0.4914, 0.9851], ["Mn", "1a", 0.708, 0.1394, 0.4136], ["In", "1a", 0.2056, 0.6583, 0.4309], ["O", "1a", 0.0424, 0.361, 0.9228], ["O", "1a", 0.3578, 0.8287, 0.894], ["O", "1a", 0.406, 0.3108, 0.4162], ["O", "1a", 0.5376, 0.8396, 0.4228], ["O", "1a", 0.8498, 0.3439, 0.2939], ["O", "1a", 0.9286, 0.8873, 0.3075]], "relaxed_in": "r²SCAN+U (U = 1.7 eV on Mn)", "starting_structure": "a calculated one from the Alexandria database"}, "ground_state": {"method": "r²SCAN+U", "program": "our DFT code", "energy_above_hull_meV_per_atom": 49, "magnetic_order": "ferromagnetic"}, "notes_on_the_results": {"notes": ["The remaining notes are on the crystal's structure and ground state.", "The gap depends on the magnetic order: on the k-points of the final runs in r²SCAN+U, an order with opposed spins at +2.1 meV per Mn has a gap about 0.3 eV wider than the given order's.", "The electrons with a U may settle in several states, and this is the lowest that a search found in this cell."]}, "run_times": {"this_property": ["Our DFT code, r²SCAN+U single point with density of states (10 atoms, 6×6×6 k-mesh, 1,872-point k-mesh for the density of states, spin-polarised): 2.3 min on 16 vCPUs (AMD EPYC)."]}}